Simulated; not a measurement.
{"formula": "MnIrPtGa", "space_group": "I-4m2", "property": "Bader charges", "method": {"name": "r²SCAN, with Bader's analysis of the density", "program": "our DFT code", "known_error": "In our tests on over 100 crystals, our DFT code's and VASP's mean charges of an element differed by 0.01 e in the median, and by about 0.3 e at most, in perchlorates, where our DFT code's match a calculation with all the electrons."}, "notes": ["A Bader charge is not an oxidation state: in a salt it's usually smaller, and in an alloy it also counts how the atoms share the space.", "Our own script averages the atoms' charges, and gives any maximum of the density on a bond between two like atoms of a non-metal or metalloid to those atoms.", "Electrons between the atoms, as in an electride, count as an atom's unless the density has a maximum there.", "The values leave out spin–orbit coupling.", "The remaining notes are on the crystal's structure and ground state.", "r²SCAN can give a metal moments that are too large, or that the real one lacks, and can choose the wrong order."], "values": {"mean_charges_e": {"Mn": 0.99, "Ir": -0.87, "Pt": -0.88, "Ga": 0.76}, "mean_basin_volumes_Å3": {"Mn": 9.6, "Ir": 18.5, "Pt": 18.2, "Ga": 10.7}}, "structure": {"cell": {"a": 4.043, "c": 6.967}, "sites": [["Mn", "2a", 0, 0, 0], ["Ir", "2c", 0, 0.5, 0.25], ["Pt", "2d", 0, 0.5, 0.75], ["Ga", "2b", 0, 0, 0.5]], "relaxed_in": "r²SCAN", "starting_structure": "a calculated one from the Alexandria database"}, "ground_state": {"method": "r²SCAN", "program": "our DFT code", "energy_above_hull_meV_per_atom": 9, "magnetic_order": "antiferromagnetic"}, "run_times": {"this_property": ["Our DFT code, r²SCAN single point with Bader charges (8 atoms, 720 k-points, spin-polarised): 64 s on 4 vCPUs (Intel Xeon)."]}}